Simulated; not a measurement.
{"formula": "Ag2GaSnTe4", "space_group": "Fmm2", "property": "electric field gradients and quadrupole couplings", "method": {"name": "r²SCAN+rVV10", "program": "dft", "known_error": "In our tests on 74 crystals, 83 quadrupole couplings of various elements lay typically 10% from the measured ones, and within 25% four times in five, though small ones can be far off."}, "notes": ["The gradients are for atoms at rest. Vzz is the tensor's principal value of largest size. A coupling is the size of eQVzz/h, for the isotope's tabulated quadrupole moment Q (Stone, IAEA, INDC(NDS)-0833, 2021). A site's number counts its element's sites in the structure's order.", "Spin–orbit coupling is left out, which can move the gradients at and beside Sn and Te. In our tests it moved some heavy elements' by next to nothing, and Bi's in Bi₂Se₃ by over half."], "caution": "Some of these results are doubtful; see the notes after them.", "values": {"sites": {"Ag": {"Vzz_1e21_V_per_m2": 1.88, "asymmetry": 0.41}, "Ga": {"Vzz_1e21_V_per_m2": -1.18, "asymmetry": 0.44, "Vzz_axis": "along c", "isotope": "69Ga", "quadrupole_coupling_size_MHz": 4.86, "highest_NQR_line_MHz": 2.51}, "Sn": {"Vzz_1e21_V_per_m2": -2.12, "asymmetry": 0.35}, "Te1": {"Vzz_1e21_V_per_m2": 37.1, "asymmetry": 0.84}, "Te2": {"Vzz_1e21_V_per_m2": -26.5, "asymmetry": 0.81}}}, "structure": {"cell": {"a": 8.766, "b": 9.459, "c": 12.51}, "sites": [["Ag", "8b", 0.25, 0.25, 0], ["Ga", "4a", 0, 0, 0.242], ["Sn", "4a", 0, 0, 0.7579], ["Te", "8c", 0, 0.2236, 0.3656], ["Te", "8d", 0.2395, 0, 0.1133]], "relaxed_in": "r²SCAN+rVV10", "starting_structure": "a calculated one from the Alexandria database"}, "ground_state": {"method": "r²SCAN+rVV10", "program": "dft", "energy_above_hull_meV_per_atom": 85, "magnetic_order": "none"}, "notes_on_the_results": {"notes": ["By Löwdin's projections, Ga's p orbital along the axis of Vzz holds 0.65 electrons, and the two across it 0.63 each on average. These counts move charge from anions to cations, so they compare only between sites with like neighbours, and to about 0.03 electron. In our tests an imbalance of under 0.2 electron followed the gradient poorly.", "At Ag, Sn, Te1 and Te2, a coarser mesh of k-points may change the gradient by up to a quarter, or by 0.04 × 10²¹ V/m² where it is small.", "Where the asymmetry is near 1, Vzz's sign and axis say little."]}, "run_times": {"this_property": ["r²SCAN+rVV10 single point with electric field gradients, 2 runs (8 atoms): 25 s (768 k-points) and 39 s (1,600 k-points) on 16 vCPUs (AMD EPYC).", "r²SCAN+rVV10 single point (8 atoms, 400 k-points): 29 s on 16 vCPUs (AMD EPYC).", "Together these used 25 vCPU-minutes."]}}